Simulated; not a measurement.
{"formula": "GdBiCu2O2Se2", "space_group": "P4mm", "property": "relaxed structure and formation energy", "method": {"name": "r²SCAN", "program": "dft", "known_error": "On compounds other than oxides and halides in our tests, it missed measured formation enthalpies by 0.06 eV per atom and volumes by 1.6% on average. Its competing phases and elements may have used any of our builds. Put on one zero, their energies agreed within 0.13 meV per atom in nine of ten, but about one magnetic run in fifty ended in another state."}, "notes": ["A learned potential took the relaxation's first steps, and DFT finished it. No distortion of lower symmetry was looked for, except any that an order of spins or orbitals brings, so the crystal may be unstable against one.", "The values with spin–orbit coupling rest on a further run, with no atom moved and the spins started along c. All the others leave it out. In our tests on four compounds of Pb, formation energies lay 0.12 eV per atom below measured enthalpies on average without the coupling, and 0.03 below with it.", "The hull is built from a list of measured and predicted phases of these elements, in the same method. Most of those were relaxed by a learned potential and then loosely by DFT, which in a few left the potential's cell as it was.", "In our tests the cohesive energies of 22 transition metals missed by 0.4 eV per atom on average, and a compound carries its elements' errors in proportion.", "Without spin–orbit coupling, which lowers free atoms of Tl, Pb, Bi and Po, the cohesive energy is too high.", "A label such as Se1 counts that element's sites, in the structure's order.", "Our list of phases has no other structure of this formula, so none was compared.", "r²SCAN binds monovalent Cu in oxides too weakly against divalent Cu and the metal, by about 0.1 eV for each Cu atom in our test against measurement. So it makes Cu₂O unstable against CuO and Cu, though the real one is stable.", "Its gap is called direct or indirect in the zone of the magnetic cell, which is twice as large as the crystal's primitive cell and folds its bands.", "Its two gaps alone don't show whether spin–orbit coupling has inverted the bands.", "With spin–orbit coupling a gap in r²SCAN is usually too narrow, unless the bands are inverted, so it needn't be nearer the real one than the gap without.", "r²SCAN can choose the wrong magnetic order, or give one to a crystal that really has none."], "values": {"formation_energy_eV_per_atom": -1.435, "energy_above_hull_meV_per_atom": 21, "cohesive_energy_eV_per_atom": 4.54, "band_gap_eV": 0.76, "gap_is_direct": true, "least_direct_gap_eV": 0.76, "density_g_per_cm3": 8.35, "volume_Å3_per_atom": 16.98, "magnetic_order": "antiferromagnetic", "kind_of_order_is_decided_in_this_method": true, "net_moment_μB_per_formula_unit": 0.0, "formation_energy_with_spin_orbit_eV_per_atom": -1.38, "band_gap_with_spin_orbit_eV": 0.48, "dimensions_of_bonding": 3, "is_polar": true, "nearest_neighbours_Å": {"Bi–O": 2.3, "Gd–O": 2.3, "Cu–Se": 2.48}, "neighbours": {"Gd": "4 O at 2.30 Å and 4 Se at 3.17 Å", "Bi": "4 O at 2.30 Å and 4 Se at 3.30 Å", "Cu": "4 Se (2 at 2.48 and 2 at 2.52 Å) and 4 Cu at 2.77 Å [CuSe₄ tetrahedron, angles 102 to 113°]", "O": "2 Bi at 2.30 Å and 2 Gd at 2.30 Å", "Se1": "4 Cu at 2.48 Å and 4 Bi at 3.30 Å", "Se2": "4 Cu at 2.52 Å and 4 Gd at 3.17 Å"}, "shortest_distances_of_other_pairs_Å": {"Gd–Bi": 3.67, "Gd–Cu": 3.69, "Bi–Cu": 3.86, "Gd–Gd": 3.91, "Bi–Bi": 3.91}, "lowest_mixture_of_other_formulas": [{"formula": "Gd2O3", "space_group": "Ia-3", "share_of_atoms": 0.312, "formation_energy_eV_per_atom": -3.722, "structure_is_from": "the Materials Project"}, {"formula": "BiCuOSe", "space_group": "P4/nmm", "share_of_atoms": 0.25, "formation_energy_eV_per_atom": -0.723, "structure_is_from": "the Materials Project"}, {"formula": "Cu3Se2", "space_group": "P-42_1m", "share_of_atoms": 0.234, "formation_energy_eV_per_atom": -0.191, "structure_is_from": "the Materials Project"}, {"formula": "Bi2Se3", "space_group": "R-3m", "share_of_atoms": 0.156, "formation_energy_eV_per_atom": -0.431, "structure_is_from": "the Materials Project"}, {"formula": "Cu", "share_of_atoms": 0.047}], "energy_above_that_mixture_meV_per_atom": 21}, "structure": {"cell": {"a": 3.911, "c": 8.881}, "sites": [["Gd", "1a", 0, 0, 0], ["Bi", "1b", 0.5, 0.5, 0.2722], ["Cu", "2c", 0.5, 0, 0.6472], ["O", "2c", 0.5, 0, 0.1363], ["Se", "1a", 0, 0, 0.4755], ["Se", "1b", 0.5, 0.5, 0.8259]], "relaxed_in": "r²SCAN", "before_relaxation": {"source": "a calculated one from the Open Quantum Materials Database", "space_group": "P4mm", "cell": {"a": 3.917, "c": 8.857}, "sites": [["Gd", "1a", 0, 0, 0], ["Bi", "1b", 0.5, 0.5, 0.2737], ["Cu", "2c", 0.5, 0, 0.644], ["O", "2c", 0.5, 0, 0.1335], ["Se", "1a", 0, 0, 0.4694], ["Se", "1b", 0.5, 0.5, 0.8236]]}}, "notes_on_the_results": {"notes": ["Through its 4 O and 4 Se, Gd shares faces with 4 Gd, edges with 4 Bi and 4 Cu, and corners with 4 Gd and 8 Cu. Through its 4 O and 4 Se, Bi shares faces with 4 Bi, edges with 4 Gd and 4 Cu, and corners with 4 Bi and 8 Cu. Through its 4 Se, Cu shares edges with 2 Gd, 2 Bi and 4 Cu, and corners with 4 Gd, 4 Bi and 4 Cu (Cu–Se–Cu 102 to 104°).", "The strongest bonds, judged by their lengths, form layers, but the longer bonds between those, of which the shortest is Bi–Se at 3.30 Å, add up to enough for the network to count as three-dimensional.", "The formation energy is relative to ferromagnetic hcp Gd, rhombohedral Bi, fcc Cu, O₂ molecules and trigonal Se.", "At its size, the gap in r²SCAN is typically 20 to 40% too narrow, by our tests, and can be under half the real one."]}, "run_times": {"relaxation_and_ground_state": ["The learned potential PET-OMat, first guess at the structure, which DFT may not use (8 atoms): 8 s on 4 vCPUs (AMD EPYC).", "r²SCAN single point, 11 runs (spin-polarised): from 12 s (8 atoms, 64 k-points) to 62 s (8 atoms, 512 k-points) on 4 vCPUs (Intel Xeon), summing to 5.7 min.", "r²SCAN relaxation (8 atoms, 128 k-points, spin-polarised, 7 steps): 70 s on 4 vCPUs (Intel Xeon).", "r²SCAN relaxation, 3 runs (spin-polarised): from 16 s (8 atoms, 294 k-points, 5 steps) to 42 s (8 atoms, 300 k-points, 5 steps) on 16 vCPUs, summing to 78 s.", "r²SCAN single point with band energies, 6 runs (16 atoms, 150 k-points, spin-polarised): from 25 s (bands at 6 k-points) to 81 s (bands at 68 k-points) on 16 vCPUs (Intel Xeon), summing to 4.3 min.", "r²SCAN single point with band energies (16 atoms, 75 k-points, bands at 9 k-points, spin-polarised): 70 s on 4 vCPUs (Intel Xeon).", "r²SCAN+SOC single point with band energies, 2 runs (16 atoms, 75 k-points): 44 s (bands at 9 k-points) and 52 s (with a search for the band edges over many further k-points) on 16 vCPUs (Intel Xeon).", "Together these used 2.5 vCPU-hours."]}}